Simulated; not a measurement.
{"formula": "Y2CuAl3", "space_group": "P3m1", "property": "optical response and colour of a metal", "method": {"name": "r²SCAN", "program": "dft", "known_error": "In our tests on 21 metals, its reflectance near 633 nm missed the measured one by 4 percentage points in the median, but by 19 to 28 in copper, TiN and AuAl₂, and in an earlier test by 38 in VN."}, "notes": ["The spectrum is that of independent particles, without local fields or spin–orbit coupling. The free electrons' damping isn't calculated, but taken as 0.1 eV. The transitions between bands are smeared by 0.1 eV, and their lifetimes, which would smooth peaks and dips, are left out.", "A reflectance is a flat surface's at normal incidence, and the colour is that of its mirror reflection in daylight. They and ε are means over polarisations. The film is free-standing and has that mean ε, and the sunlight is AM1.5G. The sphere is far smaller than the wavelength, and a value for a range is a mean over photon energy. The dip is the lowest clear local minimum from 390 to 750 nm, and its place is only rough.", "The lowest plasmon is taken as the first energy at which ε₁ rises through zero with an ε₂ under 2, or under 5 if that zero is sharp. The strongest peak of energy loss can lie far higher. Over 8 eV ε₁ often grazes zero, so the plasmon can be many eV wide, and another zero could have counted. Its energy hasn't been tested against measurement."], "caution": "The crystal's structure or ground state is in some doubt; see the notes after the results.", "values": {"unscreened_plasma_energy_of_free_electrons_eV": 2.95, "least_unscreened_plasma_energy_over_polarisations_eV": 1.59, "polarisation_of_plasmon_and_onset": "across c", "lowest_plasmon_eV": 13.7, "interband_onset_eV": null, "reflectance_percent": {"450 nm": 40, "550 nm": 49, "633 nm": 58, "650 nm": 59}, "permittivity_at_633_nm": {"ε1": -5.1, "ε2": 18}, "dip_in_reflectance": {"wavelength_nm": 460, "reflectance_percent": 39}, "interband_ε2": {"0.5 eV": 34, "0.75 eV": 38, "1 eV": 34, "1.25 eV": 35, "1.5 eV": 23, "2 eV": 17, "3 eV": 13, "5 eV": 7.4}, "plasmonic_quality_−ε1/ε2_at_633_nm": 0.28, "colour_CIELAB": {"L*": 76, "a*": 5, "b*": 10, "C*": 11}, "sunlight_absorbed_by_an_opaque_piece_percent": 46, "daylight_through_a_10_nm_film_percent": 33, "width_of_hyperbolic_range_eV": 0.0, "absorption_of_a_small_sphere_in_water_um2_per_um3": {"400 to 700 nm": 16, "700 to 1350 nm": 5.2}, "mean_interband_ε2_from_800_to_2500_nm": 33}, "structure": {"cell": {"a": 4.446, "c": 7.227}, "sites": [["Y", "1a", 0, 0, 0], ["Y", "1a", 0, 0, 0.4736], ["Cu", "1b", "1/3", "2/3", 0.198], ["Al", "1b", "1/3", "2/3", 0.7719], ["Al", "1c", "2/3", "1/3", 0.2496], ["Al", "1c", "2/3", "1/3", 0.7029]], "relaxed_in": "r²SCAN", "starting_structure": "a guess, made by putting other elements into another crystal's structure, and relaxing or resizing it with learned potentials"}, "ground_state": {"method": "r²SCAN", "program": "dft", "energy_above_hull_meV_per_atom": 56, "magnetic_order": "none"}, "notes_on_the_results": {"notes": ["The free electrons' plasma energy is 2.95 eV (3.4 across c and 1.6 along c). The plasmon is given for light polarised across c, where the crystal conducts best. That polarisation's ε₁ first rises through zero at 1.10 eV, but with an ε₂ of 22 that is too damped to count as a plasmon. The lowest zero that is sharp, or has little loss, is the plasmon at 13.70 eV.", "Up to 8 eV, the mean ε₂ of the transitions between bands has a local peak of 16 at 3.5 eV. For light polarised across c, the ε₂ of the transitions between bands is already over 1 at 0.3 eV, the lowest energy that is looked at, so no onset is given. A clear window, in which it stays under 1 just above the plasmon, is looked for only where the plasmon lies under 5 eV.", "At 633 nm, by axis, ε is −2.2 + 17i across c and −11 + 20i along c. Depending on the polarisation, it reflects 54% across c and 66% along c, a contrast of 12 points.", "Between 0.5 and 5 eV, a small sphere of it in water absorbs with its most prominent peak at 2.47 eV, where its cross-section for each volume is 21 μm² per μm³ and ε is −2.3 + 10i for the polarisation that absorbs most. By 5 eV that cross-section has risen further, to 70. The sphere's plasmon needs ε₁ near −3.5 and a small ε₂.", "From 0.3 eV, the lowest energy that is looked at, to 1.09 eV, ε₁ is negative for one polarisation and positive for another, and that is the widest of several such stretches. But to count as hyperbolic it has to be larger in size than ε₂ in both, and no such range is 0.05 eV wide. Within that stretch it comes nearest at 0.31 eV, where ε is −73 + 84i across c and 36 + 42i along c.", "The remaining notes are on the crystal's structure and ground state.", "Another structure of this formula, one from Alexandria in space group Cm, lies 24 meV per atom below the crystal."]}, "run_times": {"this_property": ["r²SCAN single point with independent-particle optics (6 atoms, 576 k-points, 72 bands, k·p interpolation between the k-points): 64 s on 4 vCPUs (Intel Xeon)."]}}